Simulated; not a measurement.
{"formula": "MgAg6In2", "space_group": "P4_2/mnm", "property": "optical response and colour of a metal", "method": {"name": "r²SCAN", "program": "dft", "known_error": "In our tests on 21 metals, its reflectance near 633 nm missed the measured one by 4 percentage points in the median, but by 19 to 28 in copper, TiN and AuAl₂, and in an earlier test by 38 in VN."}, "notes": ["The spectrum is that of independent particles, without local fields or spin–orbit coupling. The free electrons' damping isn't calculated, but taken as 0.1 eV. The transitions between bands are smeared by 0.1 eV, and their lifetimes, which would smooth peaks and dips, are left out.", "A reflectance is a flat surface's at normal incidence, and the colour is that of its mirror reflection in daylight. They and ε are means over polarisations. The film is free-standing and has that mean ε, and the sunlight is AM1.5G. The sphere is far smaller than the wavelength, and a value for a range is a mean over photon energy.", "r²SCAN puts the filled d bands of Ag too high, so any transitions from them begin too low, in a true metal by some tenths of an eV.", "The lowest plasmon is taken as the first energy at which ε₁ rises through zero with an ε₂ under 2, or under 5 if that zero is sharp. The strongest peak of energy loss can lie far higher. Over 8 eV ε₁ often grazes zero, so the plasmon can be many eV wide, and another zero could have counted. Its energy hasn't been tested against measurement."], "structure": {"cell": {"a": 8.741, "c": 4.343}, "sites": [["Mg", "2a", 0, 0, 0], ["Ag", "4f", 0.3433, 0.3433, 0], ["Ag", "8i", 0.0088, 0.3338, 0], ["In", "4g", 0.3201, 0.6799, 0]], "relaxed_in": "r²SCAN", "starting_structure": "a calculated one from the Alexandria database"}, "values": {"unscreened_plasma_energy_of_free_electrons_eV": 7.16, "least_unscreened_plasma_energy_over_polarisations_eV": 7.05, "polarisation_of_plasmon_and_onset": "none, as they are those of the mean ε", "lowest_plasmon_eV": 8.75, "interband_onset_eV": null, "reflectance_percent": {"450 nm": 71, "550 nm": 71, "633 nm": 74, "650 nm": 74}, "permittivity_at_633_nm": {"ε1": -16, "ε2": 15}, "interband_ε2": {"0.5 eV": 82, "0.75 eV": 33, "1 eV": 18, "1.25 eV": 15, "1.5 eV": 14, "2 eV": 14, "3 eV": 7.1, "5 eV": 2.9}, "plasmonic_quality_−ε1/ε2_at_633_nm": 1.1, "colour_CIELAB": {"L*": 88, "a*": 1, "b*": 0, "C*": 1}, "sunlight_absorbed_by_an_opaque_piece_percent": 20, "daylight_through_a_10_nm_film_percent": 26, "width_of_hyperbolic_range_eV": 0.0, "absorption_of_a_small_sphere_in_water_um2_per_um3": {"400 to 700 nm": 16, "700 to 1350 nm": 2.8}, "mean_interband_ε2_from_800_to_2500_nm": 26}, "ground_state": {"method": "r²SCAN", "program": "dft", "energy_above_hull_meV_per_atom": 15, "magnetic_order": "none"}, "notes_on_the_results": {"notes": ["The free electrons' plasma energy is 7.16 eV (7.2 across c and 7.1 along c). With the transitions between bands, the lowest plasmon lies at 8.75 eV, where the mean ε₁ rises through zero and ε₂, with the free electrons' part, is 1.6.", "The mean ε₂ of the transitions between bands is already over 1 at 0.3 eV, the lowest energy that is looked at, so no onset is given. A clear window, in which it stays under 1 just above the plasmon, is looked for only where the plasmon lies under 5 eV.", "At 633 nm, depending on the polarisation, it reflects 75% across c and 72% along c, a contrast of 4 points by the unrounded values.", "Between 0.5 and 5 eV, a small sphere of it in water absorbs with its most prominent peak at 4.24 eV, where its cross-section for each volume is 163 μm² per μm³ and ε is −3.4 + 2.4i. The sphere's plasmon needs ε₁ near −3.5 and a small ε₂."]}, "run_times": {"this_property": ["r²SCAN single point with independent-particle optics (18 atoms, 180 k-points, 45-point k-mesh for the optics, 250 bands, k·p interpolation between the k-points): 5.0 min on 4 vCPUs (Intel Xeon)."]}}